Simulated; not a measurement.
{"material": "amorphous P₀.₈La₀.₂O₂.₃ on GaN", "family": "amorphous insulators on GaN and silicon carbide", "design": {"channel": "GaN", "host": "P", "guest": "La", "share": 0.2, "nitrogen": 0}, "what": "one periodic stack of amorphous P₀.₈La₀.₂O₂.₃ and GaN(0001), with two interfaces", "formula": "Ga120La7H18N120O87P27", "method": "Quenched from the melt with the learned potential PET-MAD, and partly relaxed in r²SCAN with the channel's inner planes held. The barriers use this stack's line-up, HSE06 edges for the channel, and dielectric-dependent PBE0 edges for the vibrating glass. The channel is two mirrored halves, whose backs are capped with hydrogen and face each other across a gap.", "check_against_measurements": {"summary": "Barriers for holes were compared with 18 photoemission values from three groups, mostly of simple oxides on GaN. A change of insulator within one group's values was 0.63 eV off, against 1.03 eV for predicting no change, but among the metal oxides alone it was hardly better than predicting no change. Barriers for electrons failed the same check (1.6 eV off, no better than no change), and oxynitrides, the interface's own dipole and the other properties are unchecked.", "properties": {"barrier for holes": {"bar": "missed, with an error in a change of 0.63 eV, where 0.5 was allowed and predicting no change gives 1.03", "least_change_taken_as_resolved": "0.65 eV"}}, "failed": {"barrier for electrons": "an error in a change of 1.63 eV, against a bar of 0.50 and 1.60 for predicting no change"}}, "known_limit": "Against 12 measured cases on GaN and SiC, ten of this method's conduction edges were within about 0.8 eV, as often high as low. MgO's was about 3 eV too low, and that of an oxide of Al and Ti 1.5 eV too high. So a change in the barrier for electrons between insulators was no better than predicting none.", "caveats": ["By our own rule, a cell is partly crystallised if its cations' strongest Bragg peak is over half a perfect crystal's. Glassy ones have 0.15 to 0.4 of it, and some lie between.", "The hybrid's gaps of these glasses can miss those of real films by about 2 eV either way. Silica's is 9.9 eV against a measured 8.9 (Afanas'ev and Stesmans, 2000), and MgO's barriers on GaN are 2.3 eV for holes and 0.1 for electrons, against a measured 1.2 and 2.8 (Supardan and colleagues, 2019)."], "quench_ps": 13.8, "partly_crystallised": false, "strongest_bragg_peak_of_the_cations": 0.244, "barriers_ev": {"electrons": 4.924, "holes": 0.953}, "r2scan_gap_at_one_k_point_ev": 0.884, "largest_force_left_ev_angstrom": 0.106, "structure_from_learned_potential": {"lattice_angstrom": [[9.567, 5.524, 0.0], [-9.567, 5.524, 0.0], [0.0, 0.0, 48.395]], "sites_fractional": [["Ga", 0.0001, 0.4949, 0.5792], ["Ga", 0.1699, 0.8337, 0.5795], ["Ga", 0.0059, 0.0001, 0.5784], ["Ga", 0.1707, 0.3355, 0.5787], ["Ga", 0.337, 0.6685, 0.5731], ["Ga", 0.3364, 0.1679, 0.5773], ["Ga", 0.507, 0.5015, 0.5797], ["Ga", 0.6686, 0.8342, 0.5816], ["Ga", 0.5034, 0.0063, 0.5812], ["Ga", 0.6678, 0.3327, 0.5786], ["Ga", 0.8332, 0.6637, 0.5791], ["Ga", 0.8407, 0.1701, 0.5788], ["N", 0.1671, 0.6649, 0.5669], ["N", 0.3331, 0.999, 0.5661], ["N", 0.1685, 0.1688, 0.5657], ["N", 0.3403, 0.5026, 0.5664], ["N", 0.5034, 0.8376, 0.5673], ["N", 0.5015, 0.3337, 0.5656], ["N", 0.6697, 0.671, 0.5664], ["N", 0.8366, 0.9991, 0.5679], ["N", 0.6735, 0.1692, 0.5663], ["N", 0.837, 0.4991, 0.566], ["N", 0.0014, 0.83, 0.5669], ["N", 0.0067, 0.3349, 0.5651], ["Ga", 0.1649, 0.6662, 0.5254], ["Ga", 0.3336, 0.9997, 0.5259], ["Ga", 0.1667, 0.1669, 0.5255], ["Ga", 0.3345, 0.4988, 0.5253], ["Ga", 0.5027, 0.8362, 0.5258], ["Ga", 0.5005, 0.3336, 0.5255], ["Ga", 0.6671, 0.6677, 0.5262], ["Ga", 0.8335, 0.9997, 0.5265], ["Ga", 0.6677, 0.1673, 0.5261], ["Ga", 0.8336, 0.4997, 0.5258], ["Ga", 0.9998, 0.8324, 0.526], ["Ga", 0.0006, 0.3334, 0.5254], ["N", 0.0, 0.5, 0.5129], ["N", 0.1667, 0.8333, 0.5129], ["N", 0.0, 0.0, 0.5129], ["N", 0.1667, 0.3333, 0.5129], ["N", 0.3333, 0.6667, 0.5129], ["N", 0.3333, 0.1667, 0.5129], ["N", 0.5, 0.5, 0.5129], ["N", 0.6667, 0.8333, 0.5129], ["N", 0.5, 0.0, 0.5129], ["N", 0.6667, 0.3333, 0.5129], ["N", 0.8333, 0.6667, 0.5129], ["N", 0.8333, 0.1667, 0.5129], ["Ga", 0.0, 0.5, 0.4724], ["Ga", 0.1667, 0.8333, 0.4724], ["Ga", 0.0, 0.0, 0.4724], ["Ga", 0.1667, 0.3333, 0.4724], ["Ga", 0.3333, 0.6667, 0.4724], ["Ga", 0.3333, 0.1667, 0.4724], ["Ga", 0.5, 0.5, 0.4724], ["Ga", 0.6667, 0.8333, 0.4724], ["Ga", 0.5, 0.0, 0.4724], ["Ga", 0.6667, 0.3333, 0.4724], ["Ga", 0.8333, 0.6667, 0.4724], ["Ga", 0.8333, 0.1667, 0.4724], ["N", 0.1667, 0.6667, 0.4592], ["N", 0.3333, 1.0, 0.4592], ["N", 0.1667, 0.1667, 0.4592], ["N", 0.3333, 0.5, 0.4592], ["N", 0.5, 0.8333, 0.4592], ["N", 0.5, 0.3333, 0.4592], ["N", 0.6667, 0.6667, 0.4592], ["N", 0.8333, 1.0, 0.4592], ["N", 0.6667, 0.1667, 0.4592], ["N", 0.8333, 0.5, 0.4592], ["N", 0.0, 0.8333, 0.4592], ["N", 1.0, 0.3333, 0.4592], ["Ga", 0.1667, 0.6667, 0.4188], ["Ga", 0.3333, 1.0, 0.4188], ["Ga", 0.1667, 0.1667, 0.4188], ["Ga", 0.3333, 0.5, 0.4188], ["Ga", 0.5, 0.8333, 0.4188], ["Ga", 0.5, 0.3333, 0.4188], ["Ga", 0.6667, 0.6667, 0.4188], ["Ga", 0.8333, 1.0, 0.4188], ["Ga", 0.6667, 0.1667, 0.4188], ["Ga", 0.8333, 0.5, 0.4188], ["Ga", 0.0, 0.8333, 0.4188], ["Ga", 1.0, 0.3333, 0.4188], ["N", 0.0, 0.5, 0.4055], ["N", 0.1667, 0.8333, 0.4055], ["N", 0.0, 0.0, 0.4055], ["N", 0.1667, 0.3333, 0.4055], ["N", 0.3333, 0.6667, 0.4055], ["N", 0.3333, 0.1667, 0.4055], ["N", 0.5, 0.5, 0.4055], ["N", 0.6667, 0.8333, 0.4055], ["N", 0.5, 0.0, 0.4055], ["N", 0.6667, 0.3333, 0.4055], ["N", 0.8333, 0.6667, 0.4055], ["N", 0.8333, 0.1667, 0.4055], ["Ga", 0.0, 0.5, 0.3651], ["Ga", 0.1667, 0.8333, 0.3651], ["Ga", 0.0, 0.0, 0.3651], ["Ga", 0.1667, 0.3333, 0.3651], ["Ga", 0.3333, 0.6667, 0.3651], ["Ga", 0.3333, 0.1667, 0.3651], ["Ga", 0.5, 0.5, 0.3651], ["Ga", 0.6667, 0.8333, 0.3651], ["Ga", 0.5, 0.0, 0.3651], ["Ga", 0.6667, 0.3333, 0.3651], ["Ga", 0.8333, 0.6667, 0.3651], ["Ga", 0.8333, 0.1667, 0.3651], ["N", 0.1667, 0.6667, 0.3519], ["N", 0.3333, 1.0, 0.3519], ["N", 0.1667, 0.1667, 0.3519], ["N", 0.3333, 0.5, 0.3519], ["N", 0.5, 0.8333, 0.3519], ["N", 0.5, 0.3333, 0.3519], ["N", 0.6667, 0.6667, 0.3519], ["N", 0.8333, 1.0, 0.3519], ["N", 0.6667, 0.1667, 0.3519], ["N", 0.8333, 0.5, 0.3519], ["N", 0.0, 0.8333, 0.3519], ["N", 1.0, 0.3333, 0.3519], ["H", 0.3333, 1.0, 0.3308], ["H", 0.1667, 0.1667, 0.3308], ["H", 0.3333, 0.5, 0.3308], ["H", 0.5, 0.8333, 0.3308], ["H", 0.6667, 0.6667, 0.3308], ["H", 0.6667, 0.1667, 0.3308], ["H", 0.8333, 0.5, 0.3308], ["H", 0.0, 0.8333, 0.3308], ["H", 1.0, 0.3333, 0.3308], ["Ga", 0.0031, 0.4981, 0.0009], ["Ga", 0.1642, 0.8438, 0.9941], ["Ga", 0.0128, 0.997, 0.9947], ["Ga", 0.1733, 0.3342, 0.0026], ["Ga", 0.3335, 0.6605, 0.9991], ["Ga", 0.3144, 0.1458, 0.9999], ["Ga", 0.5023, 0.4981, 0.0034], ["Ga", 0.6678, 0.8316, 0.0012], ["Ga", 0.4959, 0.9944, 0.0009], ["Ga", 0.6644, 0.3275, 0.0005], ["Ga", 0.8307, 0.6692, 0.0009], ["Ga", 0.8322, 0.1608, 0.0013], ["N", 0.1692, 0.6695, 0.0107], ["N", 0.3335, 0.9921, 0.0141], ["N", 0.1612, 0.1654, 0.0143], ["N", 0.3359, 0.501, 0.0153], ["N", 0.4985, 0.8291, 0.0122], ["N", 0.4929, 0.3216, 0.0113], ["N", 0.6653, 0.6645, 0.0152], ["N", 0.8385, 0.9982, 0.0124], ["N", 0.6643, 0.1619, 0.0134], ["N", 0.832, 0.4981, 0.0114], ["N", 0.9991, 0.8293, 0.0126], ["N", 0.0006, 0.3292, 0.0137], ["Ga", 0.1681, 0.6691, 0.0522], ["Ga", 0.3324, 0.9981, 0.0537], ["Ga", 0.1649, 0.1652, 0.0538], ["Ga", 0.3334, 0.5007, 0.0548], ["Ga", 0.4996, 0.8324, 0.0533], ["Ga", 0.4981, 0.3304, 0.0532], ["Ga", 0.6672, 0.6671, 0.0547], ["Ga", 0.8358, 0.9999, 0.0528], ["Ga", 0.6661, 0.1655, 0.054], ["Ga", 0.8336, 0.5006, 0.0533], ["Ga", 0.0016, 0.8344, 0.0527], ["Ga", 0.0002, 0.3325, 0.0541], ["N", 0.0, 0.5, 0.0669], ["N", 0.1667, 0.8333, 0.0669], ["N", 0.0, 0.0, 0.0669], ["N", 0.1667, 0.3333, 0.0669], ["N", 0.3333, 0.6667, 0.0669], ["N", 0.3333, 0.1667, 0.0669], ["N", 0.5, 0.5, 0.0669], ["N", 0.6667, 0.8333, 0.0669], ["N", 0.5, 0.0, 0.0669], ["N", 0.6667, 0.3333, 0.0669], ["N", 0.8333, 0.6667, 0.0669], ["N", 0.8333, 0.1667, 0.0669], ["Ga", 0.0, 0.5, 0.1073], ["Ga", 0.1667, 0.8333, 0.1073], ["Ga", 0.0, 0.0, 0.1073], ["Ga", 0.1667, 0.3333, 0.1073], ["Ga", 0.3333, 0.6667, 0.1073], ["Ga", 0.3333, 0.1667, 0.1073], ["Ga", 0.5, 0.5, 0.1073], ["Ga", 0.6667, 0.8333, 0.1073], ["Ga", 0.5, 0.0, 0.1073], ["Ga", 0.6667, 0.3333, 0.1073], ["Ga", 0.8333, 0.6667, 0.1073], ["Ga", 0.8333, 0.1667, 0.1073], ["N", 0.1667, 0.6667, 0.1206], ["N", 0.3333, 1.0, 0.1206], ["N", 0.1667, 0.1667, 0.1206], ["N", 0.3333, 0.5, 0.1206], ["N", 0.5, 0.8333, 0.1206], ["N", 0.5, 0.3333, 0.1206], ["N", 0.6667, 0.6667, 0.1206], ["N", 0.8333, 1.0, 0.1206], ["N", 0.6667, 0.1667, 0.1206], ["N", 0.8333, 0.5, 0.1206], ["N", 0.0, 0.8333, 0.1206], ["N", 1.0, 0.3333, 0.1206], ["Ga", 0.1667, 0.6667, 0.161], ["Ga", 0.3333, 1.0, 0.161], ["Ga", 0.1667, 0.1667, 0.161], ["Ga", 0.3333, 0.5, 0.161], ["Ga", 0.5, 0.8333, 0.161], ["Ga", 0.5, 0.3333, 0.161], ["Ga", 0.6667, 0.6667, 0.161], ["Ga", 0.8333, 1.0, 0.161], ["Ga", 0.6667, 0.1667, 0.161], ["Ga", 0.8333, 0.5, 0.161], ["Ga", 0.0, 0.8333, 0.161], ["Ga", 1.0, 0.3333, 0.161], ["N", 0.0, 0.5, 0.1742], ["N", 0.1667, 0.8333, 0.1742], ["N", 0.0, 0.0, 0.1742], ["N", 0.1667, 0.3333, 0.1742], ["N", 0.3333, 0.6667, 0.1742], ["N", 0.3333, 0.1667, 0.1742], ["N", 0.5, 0.5, 0.1742], ["N", 0.6667, 0.8333, 0.1742], ["N", 0.5, 0.0, 0.1742], ["N", 0.6667, 0.3333, 0.1742], ["N", 0.8333, 0.6667, 0.1742], ["N", 0.8333, 0.1667, 0.1742], ["Ga", 0.0, 0.5, 0.2147], ["Ga", 0.1667, 0.8333, 0.2147], ["Ga", 0.0, 0.0, 0.2147], ["Ga", 0.1667, 0.3333, 0.2147], ["Ga", 0.3333, 0.6667, 0.2147], ["Ga", 0.3333, 0.1667, 0.2147], ["Ga", 0.5, 0.5, 0.2147], ["Ga", 0.6667, 0.8333, 0.2147], ["Ga", 0.5, 0.0, 0.2147], ["Ga", 0.6667, 0.3333, 0.2147], ["Ga", 0.8333, 0.6667, 0.2147], ["Ga", 0.8333, 0.1667, 0.2147], ["N", 0.1667, 0.6667, 0.2279], ["N", 0.3333, 1.0, 0.2279], ["N", 0.1667, 0.1667, 0.2279], ["N", 0.3333, 0.5, 0.2279], ["N", 0.5, 0.8333, 0.2279], ["N", 0.5, 0.3333, 0.2279], ["N", 0.6667, 0.6667, 0.2279], ["N", 0.8333, 1.0, 0.2279], ["N", 0.6667, 0.1667, 0.2279], ["N", 0.8333, 0.5, 0.2279], ["N", 0.0, 0.8333, 0.2279], ["N", 1.0, 0.3333, 0.2279], ["H", 0.3333, 1.0, 0.249], ["H", 0.1667, 0.1667, 0.249], ["H", 0.3333, 0.5, 0.249], ["H", 0.5, 0.8333, 0.249], ["H", 0.6667, 0.6667, 0.249], ["H", 0.6667, 0.1667, 0.249], ["H", 0.8333, 0.5, 0.249], ["H", 0.0, 0.8333, 0.249], ["H", 1.0, 0.3333, 0.249], ["O", 0.0589, 0.3368, 0.6542], ["O", 0.0748, 0.4184, 0.7257], ["O", 0.7627, 0.6727, 0.8669], ["P", 0.3537, 0.7344, 0.6725], ["O", 0.0674, 0.3105, 0.927], ["O", 0.2973, 0.2691, 0.7452], ["O", 0.5454, 0.508, 0.617], ["P", 0.801, 0.8302, 0.9503], ["O", 0.9255, 0.7861, 0.8244], ["P", 0.9398, 0.3294, 0.6346], ["O", 0.6594, 0.3613, 0.6162], ["O", 0.1975, 0.0101, 0.8959], ["P", 0.0429, 0.6622, 0.9311], ["P", 0.0804, 0.7182, 0.7522], ["O", 0.5109, 0.5186, 0.9649], ["O", 0.0154, 0.7739, 0.7329], ["O", 0.4603, 0.3102, 0.8883], ["P", 0.7302, 0.2264, 0.9454], ["O", 0.9909, 0.5535, 0.7536], ["P", 0.1773, 0.2243, 0.8497], ["O", 0.6449, 0.21, 0.7028], ["O", 0.1216, 0.0852, 0.836], ["O", 0.0583, 0.9948, 0.6156], ["La", 0.6726, 0.5474, 0.9083], ["O", 0.4915, 0.5985, 0.7349], ["P", 0.2352, 0.8992, 0.8925], ["O", 0.447, 0.9686, 0.9618], ["O", 0.7766, 0.795, 0.9199], ["O", 0.6574, 0.8394, 0.6192], ["O", 0.3711, 0.938, 0.9119], ["O", 0.7347, 0.0716, 0.7289], ["P", 0.0654, 0.2821, 0.8026], ["O", 0.6448, 0.0185, 0.7847], ["La", 0.2013, 0.937, 0.8191], ["O", 0.7506, 0.7672, 0.7324], ["O", 0.779, 0.1456, 0.9627], ["O", 0.8317, 0.535, 0.8349], ["O", 0.7289, 0.796, 0.6658], ["O", 0.2241, 0.0002, 0.6524], ["O", 0.478, 0.7416, 0.6563], ["O", 0.4574, 0.8916, 0.7497], ["O", 0.112, 0.7645, 0.9065], ["O", 0.5867, 0.3583, 0.8426], ["O", 0.0834, 0.5457, 0.9209], ["O", 0.1205, 0.3114, 0.8337], ["O", 0.1854, 0.2602, 0.7881], ["P", 0.8056, 0.6637, 0.8377], ["La", 0.2752, 0.4682, 0.7553], ["O", 0.6683, 0.9917, 0.6593], ["O", 0.6611, 0.6049, 0.8207], ["O", 0.9291, 0.1516, 0.7993], ["P", 0.4445, 0.2663, 0.8584], ["O", 0.2187, 0.3675, 0.6157], ["La", 0.585, 0.155, 0.6562], ["O", 0.9371, 0.9709, 0.9569], ["O", 0.2526, 0.347, 0.9662], ["O", 0.6577, 0.7858, 0.7908], ["O", 0.4035, 0.1531, 0.9384], ["O", 0.7758, 0.2854, 0.8409], ["O", 0.1251, 0.7687, 0.7807], ["O", 0.6743, 0.8347, 0.963], ["P", 0.5237, 0.0214, 0.773], ["P", 0.3688, 0.4904, 0.9528], ["O", 0.322, 0.429, 0.6648], ["O", 0.4392, 0.5469, 0.7945], ["P", 0.7435, 0.3887, 0.8517], ["O", 0.1842, 0.0166, 0.9737], ["O", 0.5778, 0.1512, 0.7522], ["O", 0.896, 0.2003, 0.6156], ["O", 0.1555, 0.1801, 0.6518], ["La", 0.8131, 0.9742, 0.7642], ["O", 0.3886, 0.1178, 0.8503], ["P", 0.9584, 0.4499, 0.728], ["O", 0.3358, 0.6057, 0.9612], ["O", 0.334, 0.8614, 0.6596], ["O", 0.9221, 0.5058, 0.7032], ["O", 0.1849, 0.8124, 0.6175], ["O", 0.4107, 0.7898, 0.7027], ["O", 0.3423, 0.9726, 0.7125], ["O", 0.4104, 0.0075, 0.791], ["O", 0.9965, 0.4287, 0.965], ["P", 0.6357, 0.6159, 0.7382], ["O", 0.8253, 0.3133, 0.6528], ["O", 0.8892, 0.5932, 0.9282], ["O", 0.6793, 0.4923, 0.6592], ["O", 0.0623, 0.7493, 0.6641], ["O", 0.1483, 0.228, 0.8796], ["P", 0.3542, 0.8594, 0.7252], ["O", 0.3432, 0.3163, 0.8443], ["P", 0.6731, 0.5007, 0.6286], ["P", 0.1888, 0.8402, 0.6484], ["O", 0.1107, 0.7287, 0.9581], ["O", 0.8119, 0.7087, 0.9644], ["O", 0.8225, 0.3217, 0.7411], ["O", 0.6085, 0.1248, 0.9254], ["O", 0.6821, 0.3145, 0.9609], ["O", 0.6634, 0.5202, 0.7203], ["P", 0.0082, 0.3977, 0.9351], ["O", 0.217, 0.7267, 0.7355], ["O", 0.1982, 0.046, 0.7766], ["O", 0.0414, 0.1026, 0.7482], ["O", 0.2208, 0.6066, 0.6697], ["O", 0.8478, 0.3192, 0.9242], ["P", 0.1875, 0.0891, 0.6325], ["O", 0.8085, 0.6273, 0.6165], ["O", 0.3192, 0.176, 0.6157], ["O", 0.511, 0.0482, 0.6164], ["O", 0.7546, 0.4256, 0.882], ["O", 0.0915, 0.4168, 0.7901], ["O", 0.0047, 0.4638, 0.6168], ["La", 0.8451, 0.6723, 0.6926], ["P", 0.6952, 0.1828, 0.7293], ["P", 0.2035, 0.3465, 0.6472], ["O", 0.2498, 0.8523, 0.8647], ["P", 0.1812, 0.1568, 0.7626], ["O", 0.6522, 0.5768, 0.7697], ["P", 0.595, 0.6321, 0.7945], ["P", 0.6492, 0.8523, 0.6511], ["O", 0.3749, 0.4624, 0.9224], ["P", 0.4477, 0.0471, 0.936], ["La", 0.2085, 0.1902, 0.9234]]}, "structure_after_r2scan": {"lattice_angstrom": [[9.567, 5.524, 0.0], [-9.567, 5.524, 0.0], [0.0, 0.0, 48.395]], "sites_fractional": [["Ga", 0.9979, 0.4949, 0.5798], ["Ga", 0.1686, 0.8347, 0.5789], ["Ga", 0.0039, 0.0009, 0.5785], ["Ga", 0.1693, 0.3357, 0.5787], ["Ga", 0.3356, 0.6693, 0.5737], ["Ga", 0.3353, 0.1677, 0.5781], ["Ga", 0.5048, 0.5018, 0.5797], ["Ga", 0.6656, 0.8356, 0.5817], ["Ga", 0.5021, 0.0086, 0.5831], ["Ga", 0.6658, 0.3322, 0.5792], ["Ga", 0.8317, 0.6647, 0.5795], ["Ga", 0.8392, 0.1708, 0.5798], ["N", 0.165, 0.6644, 0.5669], ["N", 0.3325, 0.0001, 0.5661], ["N", 0.1675, 0.169, 0.5657], ["N", 0.3388, 0.5033, 0.5663], ["N", 0.5007, 0.8395, 0.5673], ["N", 0.4998, 0.3336, 0.5657], ["N", 0.6681, 0.6724, 0.5665], ["N", 0.8351, 0.0003, 0.5679], ["N", 0.6727, 0.1696, 0.5667], ["N", 0.8354, 0.5, 0.5662], ["N", 0.9996, 0.831, 0.5668], ["N", 0.0051, 0.3352, 0.5653], ["Ga", 0.1647, 0.6659, 0.5256], ["Ga", 0.334, 0.0002, 0.5262], ["Ga", 0.1668, 0.167, 0.5257], ["Ga", 0.3344, 0.4991, 0.5254], ["Ga", 0.5022, 0.8367, 0.5262], ["Ga", 0.5002, 0.3333, 0.5258], ["Ga", 0.6671, 0.668, 0.5264], ["Ga", 0.8333, 0.0001, 0.5267], ["Ga", 0.6674, 0.1672, 0.5266], ["Ga", 0.8334, 0.4997, 0.5262], ["Ga", 0.9994, 0.8325, 0.5262], ["Ga", 0.0003, 0.3333, 0.5257], ["N", 0.0, 0.5, 0.5129], ["N", 0.1667, 0.8333, 0.5129], ["N", 0.0, 0.0, 0.5129], ["N", 0.1667, 0.3333, 0.5129], ["N", 0.3333, 0.6667, 0.5129], ["N", 0.3333, 0.1667, 0.5129], ["N", 0.5, 0.5, 0.5129], ["N", 0.6667, 0.8333, 0.5129], ["N", 0.5, 0.0, 0.5129], ["N", 0.6667, 0.3333, 0.5129], ["N", 0.8333, 0.6667, 0.5129], ["N", 0.8333, 0.1667, 0.5129], ["Ga", 0.0, 0.5, 0.4724], ["Ga", 0.1667, 0.8333, 0.4724], ["Ga", 0.0, 0.0, 0.4724], ["Ga", 0.1667, 0.3333, 0.4724], ["Ga", 0.3333, 0.6667, 0.4724], ["Ga", 0.3333, 0.1667, 0.4724], ["Ga", 0.5, 0.5, 0.4724], ["Ga", 0.6667, 0.8333, 0.4724], ["Ga", 0.5, 0.0, 0.4724], ["Ga", 0.6667, 0.3333, 0.4724], ["Ga", 0.8333, 0.6667, 0.4724], ["Ga", 0.8333, 0.1667, 0.4724], ["N", 0.1667, 0.6667, 0.4592], ["N", 0.3333, 1.0, 0.4592], ["N", 0.1667, 0.1667, 0.4592], ["N", 0.3333, 0.5, 0.4592], ["N", 0.5, 0.8333, 0.4592], ["N", 0.5, 0.3333, 0.4592], ["N", 0.6667, 0.6667, 0.4592], ["N", 0.8333, 1.0, 0.4592], ["N", 0.6667, 0.1667, 0.4592], ["N", 0.8333, 0.5, 0.4592], ["N", 0.0, 0.8333, 0.4592], ["N", 1.0, 0.3333, 0.4592], ["Ga", 0.1667, 0.6667, 0.4188], ["Ga", 0.3333, 1.0, 0.4188], ["Ga", 0.1667, 0.1667, 0.4188], ["Ga", 0.3333, 0.5, 0.4188], ["Ga", 0.5, 0.8333, 0.4188], ["Ga", 0.5, 0.3333, 0.4188], ["Ga", 0.6667, 0.6667, 0.4188], ["Ga", 0.8333, 1.0, 0.4188], ["Ga", 0.6667, 0.1667, 0.4188], ["Ga", 0.8333, 0.5, 0.4188], ["Ga", 0.0, 0.8333, 0.4188], ["Ga", 1.0, 0.3333, 0.4188], ["N", 0.0, 0.5, 0.4055], ["N", 0.1667, 0.8333, 0.4055], ["N", 0.0, 0.0, 0.4055], ["N", 0.1667, 0.3333, 0.4055], ["N", 0.3333, 0.6667, 0.4055], ["N", 0.3333, 0.1667, 0.4055], ["N", 0.5, 0.5, 0.4055], ["N", 0.6667, 0.8333, 0.4055], ["N", 0.5, 0.0, 0.4055], ["N", 0.6667, 0.3333, 0.4055], ["N", 0.8333, 0.6667, 0.4055], ["N", 0.8333, 0.1667, 0.4055], ["Ga", 0.0, 0.5, 0.3651], ["Ga", 0.1667, 0.8333, 0.3651], ["Ga", 0.0, 0.0, 0.3651], ["Ga", 0.1667, 0.3333, 0.3651], ["Ga", 0.3333, 0.6667, 0.3651], ["Ga", 0.3333, 0.1667, 0.3651], ["Ga", 0.5, 0.5, 0.3651], ["Ga", 0.6667, 0.8333, 0.3651], ["Ga", 0.5, 0.0, 0.3651], ["Ga", 0.6667, 0.3333, 0.3651], ["Ga", 0.8333, 0.6667, 0.3651], ["Ga", 0.8333, 0.1667, 0.3651], ["N", 0.1667, 0.6667, 0.3519], ["N", 0.3333, 1.0, 0.3519], ["N", 0.1667, 0.1667, 0.3519], ["N", 0.3333, 0.5, 0.3519], ["N", 0.5, 0.8333, 0.3519], ["N", 0.5, 0.3333, 0.3519], ["N", 0.6667, 0.6667, 0.3519], ["N", 0.8333, 1.0, 0.3519], ["N", 0.6667, 0.1667, 0.3519], ["N", 0.8333, 0.5, 0.3519], ["N", 0.0, 0.8333, 0.3519], ["N", 1.0, 0.3333, 0.3519], ["H", 0.3333, 1.0, 0.3308], ["H", 0.1667, 0.1667, 0.3308], ["H", 0.3333, 0.5, 0.3308], ["H", 0.5, 0.8333, 0.3308], ["H", 0.6667, 0.6667, 0.3308], ["H", 0.6667, 0.1667, 0.3308], ["H", 0.8333, 0.5, 0.3308], ["H", 0.0, 0.8333, 0.3308], ["H", 1.0, 0.3333, 0.3308], ["Ga", 0.0037, 0.5034, 0.9994], ["Ga", 0.161, 0.8439, 0.9952], ["Ga", 0.0129, 0.998, 0.9948], ["Ga", 0.1722, 0.3372, 0.0017], ["Ga", 0.3339, 0.6647, 0.0001], ["Ga", 0.3139, 0.145, 0.9994], ["Ga", 0.5014, 0.4995, 0.0035], ["Ga", 0.6676, 0.834, 0.0016], ["Ga", 0.4953, 0.9979, 0.0008], ["Ga", 0.6653, 0.3304, 0.0007], ["Ga", 0.8307, 0.672, 0.0008], ["Ga", 0.8319, 0.1632, 0.0007], ["N", 0.1692, 0.6713, 0.0113], ["N", 0.3336, 0.9937, 0.0148], ["N", 0.1624, 0.1692, 0.0137], ["N", 0.3349, 0.5024, 0.0153], ["N", 0.4989, 0.8331, 0.0126], ["N", 0.493, 0.3234, 0.0114], ["N", 0.6644, 0.666, 0.0154], ["N", 0.8379, 0.0012, 0.0127], ["N", 0.6645, 0.1641, 0.0134], ["N", 0.833, 0.5012, 0.0115], ["N", 0.9971, 0.8312, 0.0135], ["N", 0.0001, 0.3327, 0.0132], ["Ga", 0.1675, 0.669, 0.0523], ["Ga", 0.3325, 0.9984, 0.0539], ["Ga", 0.1648, 0.1658, 0.0534], ["Ga", 0.333, 0.5005, 0.0546], ["Ga", 0.4997, 0.8333, 0.0534], ["Ga", 0.4979, 0.3303, 0.053], ["Ga", 0.6672, 0.6674, 0.0547], ["Ga", 0.8359, 0.0007, 0.0527], ["Ga", 0.666, 0.1655, 0.0538], ["Ga", 0.8341, 0.5012, 0.053], ["Ga", 0.001, 0.8346, 0.0529], ["Ga", 0.0001, 0.3329, 0.0535], ["N", 0.0, 0.5, 0.0669], ["N", 0.1667, 0.8333, 0.0669], ["N", 0.0, 0.0, 0.0669], ["N", 0.1667, 0.3333, 0.0669], ["N", 0.3333, 0.6667, 0.0669], ["N", 0.3333, 0.1667, 0.0669], ["N", 0.5, 0.5, 0.0669], ["N", 0.6667, 0.8333, 0.0669], ["N", 0.5, 0.0, 0.0669], ["N", 0.6667, 0.3333, 0.0669], ["N", 0.8333, 0.6667, 0.0669], ["N", 0.8333, 0.1667, 0.0669], ["Ga", 0.0, 0.5, 0.1073], ["Ga", 0.1667, 0.8333, 0.1073], ["Ga", 0.0, 0.0, 0.1073], ["Ga", 0.1667, 0.3333, 0.1073], ["Ga", 0.3333, 0.6667, 0.1073], ["Ga", 0.3333, 0.1667, 0.1073], ["Ga", 0.5, 0.5, 0.1073], ["Ga", 0.6667, 0.8333, 0.1073], ["Ga", 0.5, 0.0, 0.1073], ["Ga", 0.6667, 0.3333, 0.1073], ["Ga", 0.8333, 0.6667, 0.1073], ["Ga", 0.8333, 0.1667, 0.1073], ["N", 0.1667, 0.6667, 0.1206], ["N", 0.3333, 1.0, 0.1206], ["N", 0.1667, 0.1667, 0.1206], ["N", 0.3333, 0.5, 0.1206], ["N", 0.5, 0.8333, 0.1206], ["N", 0.5, 0.3333, 0.1206], ["N", 0.6667, 0.6667, 0.1206], ["N", 0.8333, 1.0, 0.1206], ["N", 0.6667, 0.1667, 0.1206], ["N", 0.8333, 0.5, 0.1206], ["N", 0.0, 0.8333, 0.1206], ["N", 1.0, 0.3333, 0.1206], ["Ga", 0.1667, 0.6667, 0.161], ["Ga", 0.3333, 1.0, 0.161], ["Ga", 0.1667, 0.1667, 0.161], ["Ga", 0.3333, 0.5, 0.161], ["Ga", 0.5, 0.8333, 0.161], ["Ga", 0.5, 0.3333, 0.161], ["Ga", 0.6667, 0.6667, 0.161], ["Ga", 0.8333, 1.0, 0.161], ["Ga", 0.6667, 0.1667, 0.161], ["Ga", 0.8333, 0.5, 0.161], ["Ga", 0.0, 0.8333, 0.161], ["Ga", 1.0, 0.3333, 0.161], ["N", 0.0, 0.5, 0.1742], ["N", 0.1667, 0.8333, 0.1742], ["N", 0.0, 0.0, 0.1742], ["N", 0.1667, 0.3333, 0.1742], ["N", 0.3333, 0.6667, 0.1742], ["N", 0.3333, 0.1667, 0.1742], ["N", 0.5, 0.5, 0.1742], ["N", 0.6667, 0.8333, 0.1742], ["N", 0.5, 0.0, 0.1742], ["N", 0.6667, 0.3333, 0.1742], ["N", 0.8333, 0.6667, 0.1742], ["N", 0.8333, 0.1667, 0.1742], ["Ga", 0.0, 0.5, 0.2147], ["Ga", 0.1667, 0.8333, 0.2147], ["Ga", 0.0, 0.0, 0.2147], ["Ga", 0.1667, 0.3333, 0.2147], ["Ga", 0.3333, 0.6667, 0.2147], ["Ga", 0.3333, 0.1667, 0.2147], ["Ga", 0.5, 0.5, 0.2147], ["Ga", 0.6667, 0.8333, 0.2147], ["Ga", 0.5, 0.0, 0.2147], ["Ga", 0.6667, 0.3333, 0.2147], ["Ga", 0.8333, 0.6667, 0.2147], ["Ga", 0.8333, 0.1667, 0.2147], ["N", 0.1667, 0.6667, 0.2279], ["N", 0.3333, 1.0, 0.2279], ["N", 0.1667, 0.1667, 0.2279], ["N", 0.3333, 0.5, 0.2279], ["N", 0.5, 0.8333, 0.2279], ["N", 0.5, 0.3333, 0.2279], ["N", 0.6667, 0.6667, 0.2279], ["N", 0.8333, 1.0, 0.2279], ["N", 0.6667, 0.1667, 0.2279], ["N", 0.8333, 0.5, 0.2279], ["N", 0.0, 0.8333, 0.2279], ["N", 1.0, 0.3333, 0.2279], ["H", 0.3333, 1.0, 0.249], ["H", 0.1667, 0.1667, 0.249], ["H", 0.3333, 0.5, 0.249], ["H", 0.5, 0.8333, 0.249], ["H", 0.6667, 0.6667, 0.249], ["H", 0.6667, 0.1667, 0.249], ["H", 0.8333, 0.5, 0.249], ["H", 0.0, 0.8333, 0.249], ["H", 1.0, 0.3333, 0.249], ["O", 0.0557, 0.341, 0.6547], ["O", 0.0469, 0.4314, 0.7312], ["O", 0.7416, 0.6755, 0.8635], ["P", 0.3453, 0.7389, 0.6729], ["O", 0.0762, 0.3369, 0.9225], ["O", 0.2956, 0.3174, 0.7459], ["O", 0.5395, 0.5088, 0.6168], ["P", 0.799, 0.8376, 0.9509], ["O", 0.9302, 0.7777, 0.8255], ["P", 0.9348, 0.3323, 0.6355], ["O", 0.6595, 0.3664, 0.6162], ["O", 0.1916, 0.0271, 0.8966], ["P", 0.0217, 0.6679, 0.9325], ["P", 0.0693, 0.753, 0.7475], ["O", 0.5081, 0.5247, 0.9655], ["O", 0.0122, 0.8028, 0.7252], ["O", 0.4198, 0.3245, 0.8853], ["P", 0.7309, 0.2336, 0.9452], ["O", 0.9733, 0.5913, 0.753], ["P", 0.1399, 0.2269, 0.8458], ["O", 0.6159, 0.242, 0.7055], ["O", 0.0855, 0.0912, 0.831], ["O", 0.047, 0.998, 0.6161], ["La", 0.6546, 0.5648, 0.9057], ["O", 0.4816, 0.6406, 0.7325], ["P", 0.2243, 0.9123, 0.8945], ["O", 0.444, 0.9838, 0.9621], ["O", 0.7741, 0.8053, 0.9206], ["O", 0.6396, 0.8574, 0.6181], ["O", 0.3676, 0.9559, 0.9122], ["O", 0.7258, 0.1136, 0.7275], ["P", 0.0527, 0.3239, 0.8003], ["O", 0.635, 0.0195, 0.783], ["La", 0.1876, 0.9516, 0.8184], ["O", 0.7429, 0.7947, 0.7278], ["O", 0.7794, 0.1513, 0.9623], ["O", 0.8071, 0.5228, 0.8357], ["O", 0.7243, 0.8089, 0.6626], ["O", 0.2099, 0.9986, 0.6527], ["O", 0.4699, 0.7469, 0.6565], ["O", 0.4473, 0.9057, 0.7479], ["O", 0.11, 0.7975, 0.9145], ["O", 0.5539, 0.3697, 0.8412], ["O", 0.0732, 0.5628, 0.9209], ["O", 0.0797, 0.3172, 0.8326], ["O", 0.176, 0.3037, 0.7875], ["P", 0.7961, 0.661, 0.8358], ["La", 0.2758, 0.515, 0.757], ["O", 0.6538, 0.9986, 0.6604], ["O", 0.6675, 0.6127, 0.8148], ["O", 0.916, 0.2071, 0.7911], ["P", 0.4086, 0.2782, 0.8554], ["O", 0.2112, 0.3695, 0.6155], ["La", 0.5818, 0.17, 0.6589], ["O", 0.9336, 0.9776, 0.9582], ["O", 0.249, 0.3594, 0.9647], ["O", 0.7147, 0.8265, 0.7898], ["O", 0.4053, 0.1724, 0.9391], ["O", 0.7181, 0.2641, 0.8419], ["O", 0.1108, 0.8241, 0.7744], ["O", 0.6708, 0.8395, 0.9637], ["P", 0.5116, 0.0246, 0.7734], ["P", 0.3699, 0.5049, 0.9531], ["O", 0.3205, 0.4344, 0.664], ["O", 0.462, 0.6183, 0.7929], ["P", 0.7017, 0.3794, 0.8517], ["O", 0.1814, 0.0088, 0.9747], ["O", 0.5579, 0.1631, 0.7551], ["O", 0.8889, 0.2023, 0.6167], ["O", 0.1503, 0.1839, 0.6522], ["La", 0.8199, 0.0109, 0.759], ["O", 0.356, 0.1279, 0.8495], ["P", 0.9366, 0.4715, 0.7301], ["O", 0.3396, 0.6205, 0.9623], ["O", 0.3221, 0.8611, 0.6588], ["O", 0.9053, 0.5189, 0.7036], ["O", 0.1816, 0.8191, 0.6165], ["O", 0.4048, 0.8053, 0.7021], ["O", 0.3386, 0.9919, 0.7102], ["O", 0.3967, 0.9932, 0.7925], ["O", 0.0045, 0.4285, 0.9643], ["P", 0.6211, 0.6466, 0.7336], ["O", 0.8229, 0.3173, 0.6544], ["O", 0.8714, 0.5993, 0.9256], ["O", 0.6696, 0.4917, 0.6588], ["O", 0.0501, 0.7449, 0.662], ["O", 0.1161, 0.224, 0.8761], ["P", 0.3468, 0.8777, 0.7234], ["O", 0.3072, 0.3231, 0.8403], ["P", 0.6681, 0.5031, 0.6284], ["P", 0.1786, 0.8405, 0.6474], ["O", 0.0661, 0.7043, 0.9624], ["O", 0.8103, 0.7171, 0.9651], ["O", 0.7939, 0.3551, 0.744], ["O", 0.6066, 0.1354, 0.9256], ["O", 0.6867, 0.3217, 0.9618], ["O", 0.6358, 0.5455, 0.7149], ["P", 0.009, 0.4119, 0.9334], ["O", 0.206, 0.7481, 0.7338], ["O", 0.2574, 0.1291, 0.7823], ["O", 0.0573, 0.1035, 0.7529], ["O", 0.2149, 0.6078, 0.6721], ["O", 0.847, 0.328, 0.9239], ["P", 0.1778, 0.0905, 0.6328], ["O", 0.8031, 0.6328, 0.6169], ["O", 0.3095, 0.1764, 0.616], ["O", 0.5053, 0.0648, 0.6172], ["O", 0.7094, 0.4151, 0.8821], ["O", 0.0989, 0.4722, 0.7929], ["O", 0.9979, 0.466, 0.6175], ["La", 0.8335, 0.6874, 0.6902], ["P", 0.6733, 0.214, 0.7311], ["P", 0.1995, 0.3504, 0.6471], ["O", 0.2262, 0.8521, 0.8676], ["P", 0.1995, 0.2006, 0.7653], ["O", 0.6422, 0.6031, 0.7643], ["P", 0.6159, 0.6727, 0.7911], ["P", 0.6373, 0.8628, 0.6503], ["O", 0.3834, 0.4902, 0.9224], ["P", 0.4458, 0.0635, 0.9362], ["La", 0.2181, 0.2247, 0.918]]}, "definitions": "The barrier for holes is the channel's valence edge less the insulator's, and that for electrons is the insulator's conduction edge less the channel's. By our own rule, the glass's valence edge passes over one filled level for every 20 anions, which in oxides usually puts it 0.2 to 0.7 eV under the highest, and with nitrogen can put it further. Its conduction edge passes over up to as many empty levels that are spread over fewer than ten atoms.", "run_times": ["r²SCAN and HSE06 on the channel's crystal (4 atoms): 11 s on 16 vCPUs (Intel Xeon).", "melt, quench and vibrations of the glass with PET-MAD, 6 runs (99 atoms): 812 to 2,364 s each on 4 vCPUs (AMD EPYC, Intel Xeon).", "r²SCAN relaxation of the glass in the DFT code, 6 runs (99 atoms): 220 to 445 s each on 16 vCPUs (AMD EPYC).", "levels of the glass in the DFT code, once with HSE06 and twice with dielectric-dependent PBE0, 6 runs (99 atoms): 234 to 857 s each on 16 vCPUs (AMD EPYC, Intel Xeon).", "melt and quench of the insulator on the channel with PET-MAD, 10 runs (289 atoms): 645 to 1,765 s each on 16 vCPUs (AMD EPYC, Intel Xeon).", "r²SCAN relaxation of the stack in the DFT code, 10 runs (379 atoms): 532 to 1,893 s each on 16 vCPUs (AMD EPYC, Intel Xeon)."]}